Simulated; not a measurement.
{"material": "amorphous Sn₆₉In₂₂Ga₉ oxide", "nominal_atomic_percent": {"Ga": 3.16, "In": 7.73, "O": 64.85, "Sn": 24.25}, "how_its_cells_were_made": "The learned potential PET-MAD-S 1.6 cooled 6 melts of about 99 atoms (starting temperature 3400 to 3800 K) at 75 to 83 K/ps, with its pressure corrected to DFT's, to 45% of their starting temperature, and then to 300 K in a few ps. VASP, in r²SCAN+rVV10 without spin, then relaxed each glass's atoms and volume at 0 K. Springs kept the hot anions from pairing. So fast a quench leaves more disorder than a real glass has, and the composition may really crystallise or unmix.", "cell": "Number 2 of 5. One cell's values scatter about the glass's.", "atoms_in_the_cell": {"Ga": 4, "In": 8, "O": 66, "Sn": 24}, "structure": {"method": "A learned potential's quench, last relaxed in r²SCAN+rVV10 by our DFT code.", "cubic_cell_side_angstrom": 10.836, "positions_angstrom": {"Ga": [[6.66, 5.31, 4.84], [0.77, 3.6, 3.85], [9.83, 5.5, 5.35], [1.47, 7.59, 7.05]], "In": [[8.1, 4.18, 2.12], [2.86, 0.59, 3.91], [2.64, 0.73, 7.33], [4.36, 3.5, 6.57], [8.44, 10.67, 3.74], [8.6, 9.47, 9.1], [10.16, 1.42, 9.07], [8.01, 8.08, 5.92]], "O": [[2.9, 7.43, 8.31], [7.38, 9.69, 0.08], [6.91, 10.2, 8.13], [6.9, 5.57, 3.03], [10.26, 4.0, 2.6], [4.75, 9.15, 6.06], [4.45, 9.02, 0.35], [2.3, 4.56, 3.38], [8.84, 6.81, 4.54], [9.54, 6.53, 1.84], [4.81, 4.39, 2.0], [4.46, 6.79, 3.83], [6.2, 6.95, 5.66], [0.11, 6.12, 6.81], [1.9, 0.44, 9.29], [0.32, 7.91, 8.53], [6.25, 8.07, 2.38], [3.14, 6.9, 1.71], [0.39, 6.25, 10.4], [1.87, 10.68, 1.88], [5.56, 3.8, 4.88], [2.4, 3.89, 5.98], [10.1, 4.49, 8.61], [10.07, 10.52, 7.94], [8.75, 7.89, 7.71], [10.55, 3.69, 5.42], [9.28, 0.92, 2.0], [1.87, 8.4, 10.74], [6.22, 3.84, 9.8], [7.78, 5.58, 8.71], [4.4, 10.73, 8.31], [8.15, 4.67, 5.86], [8.01, 2.89, 3.81], [5.65, 7.82, 8.68], [0.89, 2.38, 8.03], [0.44, 6.11, 4.17], [7.06, 9.53, 4.87], [9.04, 9.03, 2.44], [3.52, 2.45, 0.13], [9.49, 0.91, 5.22], [3.86, 9.63, 3.31], [2.03, 4.8, 8.82], [6.68, 0.35, 2.71], [6.82, 1.31, 5.34], [6.74, 2.67, 1.56], [2.73, 7.07, 5.77], [4.07, 1.11, 5.79], [9.02, 7.79, 10.28], [8.95, 4.38, 0.21], [10.44, 10.5, 10.54], [0.34, 2.35, 10.78], [4.15, 1.95, 3.03], [10.0, 9.1, 4.97], [1.54, 9.53, 7.03], [1.84, 4.39, 0.66], [8.36, 1.76, 10.12], [6.66, 6.46, 0.41], [4.93, 5.4, 7.56], [5.87, 2.19, 7.65], [1.4, 8.23, 3.07], [5.73, 0.73, 10.57], [4.22, 5.83, 10.49], [1.46, 0.83, 5.44], [3.45, 2.58, 8.38], [8.74, 2.43, 7.69], [1.43, 2.16, 2.78]], "Sn": [[2.88, 8.95, 1.58], [10.83, 10.49, 6.06], [0.89, 4.22, 7.2], [5.72, 0.29, 6.74], [5.48, 9.68, 9.68], [4.5, 7.32, 6.97], [5.19, 6.29, 1.86], [2.4, 6.46, 10.08], [8.21, 3.67, 9.24], [5.89, 5.88, 9.38], [8.46, 2.61, 5.73], [5.4, 8.61, 4.15], [7.43, 0.89, 0.88], [1.0, 9.56, 9.37], [0.3, 0.9, 1.33], [5.07, 2.22, 9.51], [10.71, 5.0, 0.96], [10.28, 7.72, 3.36], [7.96, 7.88, 1.15], [3.17, 3.39, 1.94], [6.08, 2.23, 3.52], [9.7, 6.49, 8.86], [2.44, 6.55, 3.79], [2.0, 3.0, 9.78]]}}, "density": {"method": "The volume that VASP's r²SCAN+rVV10 gave after the learned potential's quench.", "known_error": "It was 4% from the measured density (root mean square) in 45 oxide glasses and dense films.", "g_per_cm3": 6.66}, "thermal_conductivity": {"method": "Calculated by the harmonic theory of Allen and Feldman, in r²SCAN+rVV10 without spin, by our plane-wave PAW DFT code. That relaxed the cell's atoms again at its volume, to 0.003 eV/Å, and found its force constants by perturbation theory, at 500 eV and Γ. They were interpolated to 4×4×4 wavevectors, with the long-ranged forces of the Born charges. A mode's diffusivity sums its couplings to the others by the heat flux, and we gave that sum's delta function a Gaussian's standard deviation of 1 meV, which is four spacings of the lower half of the modes. The modes have Bose–Einstein statistics, and the structure is frozen at every temperature. Anharmonicity, the long free paths of sound waves, any electrons' heat and a film's interfaces are left out.", "known_error": "It usually reads low, and it failed its check on films. For about 55 bulk oxide glasses at room temperature, it gave a median 0.8 of the measured value, and 0.65 to 1.1 for eight in ten. About a quarter of those were measured as diffusivities, which we multiplied by our own heat capacities. For 19 oxide and nitride films the median was 0.8 too, but that range was 0.5 to 1.6, and it predicted the changes between one laboratory's films no better than assuming none. In–Zn and In–Ga–Zn oxides read 0.45 to 0.75, and no oxide of Hf or Zr could be checked. Other temperatures are nearly unchecked, and the cold values can be much lower still, as Si₃N₄'s was at 100 K.", "at_300_k_w_per_m_k": 0.849, "along_x_y_and_z_at_300_k_w_per_m_k": [0.9, 0.787, 0.859], "by_temperature_w_per_m_k": {"100 K": 0.456, "150 K": 0.612, "200 K": 0.72, "250 K": 0.796, "300 K": 0.849, "400 K": 0.914, "500 K": 0.949, "600 K": 0.97}}, "dielectric_response": {"method": "Perturbation theory in r²SCAN+rVV10 by our DFT code, on a shifted 2×2×2 mesh, with the ions' part from the harmonic modes at Γ. One soft mode can dominate that part in a cell.", "known_error": "These weren't themselves checked against measurements. In 356 oxide cells both constants were a median 2% above those of a method in VASP, whose static constant erred by about 25% against measured oxides. That one was 1.6 to 1.8 times too high for five of nine films with much La or Zr, and only 0.4 to 0.6 of the four highest measured constants, those of Nb₂O₅, SrTa₂O₆, LaLuO₃ and a bismuth borate.", "electronic_dielectric_constant": 4.39, "static_dielectric_constant": 15.2, "mean_born_charges_e": {"Ga": 3.08, "In": 3.36, "O": -2.11, "Sn": 4.15}}, "notes_on_the_results": {"remarks": ["One melt gave no relaxation. The relaxation stalled."]}, "run_times": ["r²SCAN+rVV10 relaxation, perturbation theory with a field and Allen–Feldman sums in our DFT code (102 atoms): 778 s on 16 vCPUs (AMD EPYC)."]}